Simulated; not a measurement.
{"formula": "Pd2Cu2Au5", "space_group": "P-1", "property": "electric field gradients and quadrupole couplings", "method": {"name": "r²SCAN", "program": "our DFT code", "known_error": "These runs use's own PAW data, which differ from the ground state's."}, "notes": ["The gradients are for atoms at rest. Vzz is the tensor's principal value of largest size. A coupling is the size of eQVzz/h, for the isotope's tabulated quadrupole moment Q (Stone, IAEA, INDC(NDS)-0833, 2021). A site's number counts its element's sites in the structure's order.", "Spin–orbit coupling is left out, which can move the gradients at and beside Au. In our tests it moved some heavy elements' by next to nothing, and Bi's in Bi₂Se₃ by over half."], "caution": "Some of these results are doubtful; see the notes after them.", "structure": {"cell": {"a": 4.896, "b": 4.898, "c": 7.351, "alpha": 89.56, "beta": 70.61, "gamma": 60.06}, "sites": [["Pd", "2i", 0.1204, 0.7688, 0.3255], ["Cu", "2i", 0.3382, 0.3387, 0.9998], ["Au", "1a", 0, 0, 0], ["Au", "2i", 0.2158, 0.554, 0.6767], ["Au", "2i", 0.4423, 0.1062, 0.3228]], "relaxed_in": "r²SCAN", "starting_structure": "a calculated one from the Alexandria database"}, "values": {"sites": {"Pd": {"Vzz_1e21_V_per_m2": 1.15, "asymmetry": 0.21, "isotope": "105Pd", "quadrupole_coupling_size_MHz": 18.3, "highest_NQR_line_MHz": 5.46}, "Cu": {"Vzz_1e21_V_per_m2": -1.52, "asymmetry": 0.1, "isotope": "63Cu", "quadrupole_coupling_size_MHz": 8.07, "highest_NQR_line_MHz": 4.04}, "Au1": {"Vzz_1e21_V_per_m2": -11.5, "asymmetry": 0.38, "Vzz_axis": "at 31° to its shortest bond (to Pd)", "isotope": "197Au", "quadrupole_coupling_size_MHz": 152, "highest_NQR_line_MHz": 77.7}, "Au2": {"Vzz_1e21_V_per_m2": 6.14, "asymmetry": 0.26, "Vzz_axis": "at 41° to its shortest bond (to Cu)", "isotope": "197Au", "quadrupole_coupling_size_MHz": 81.2, "highest_NQR_line_MHz": 41.1}, "Au3": {"Vzz_1e21_V_per_m2": 6.61, "asymmetry": 0.29, "Vzz_axis": "at 30° to its shortest bond (to Cu)", "isotope": "197Au", "quadrupole_coupling_size_MHz": 87.5, "highest_NQR_line_MHz": 44.3}}}, "ground_state": {"method": "r²SCAN", "program": "our DFT code", "energy_above_hull_meV_per_atom": 23, "magnetic_order": "none"}, "notes_on_the_results": {"notes": ["By Löwdin's projections in our DFT code, Au1's d orbitals hold 9.76 electrons, and dxy + dx²−y² − (dxz + dyz)/2 − dz² is +0.02, with z along the axis of Vzz; Au2's d orbitals hold 9.75 electrons, and dxy + dx²−y² − (dxz + dyz)/2 − dz² is −0.01, with z along the axis of Vzz; Au3's d orbitals hold 9.75 electrons, and dxy + dx²−y² − (dxz + dyz)/2 − dz² is −0.01, with z along the axis of Vzz. These counts move charge from anions to cations, so they compare only between sites with like neighbours, and to about 0.03 electron. A positive imbalance makes Vzz more positive, but uneven p orbitals, which aren't counted, often outweigh it.", "The gradient at Pd is what is left of large parts that cancel. In our repeats of gradients over 0.3 × 10²¹ V/m² that passed our other checks, our DFT code's and VASP's sizes differed by over a quarter at 3 of 36 sites of Pd.", "The gradient at Au1, Au2 and Au3 is less sure than the known error says. Those of linear gold(I) were 11 to 38% too small, and those of square-planar gold(III) up to 1.9 mm/s off, most of all where the measured one is near zero.", "At Pd and Cu, a coarser mesh of k-points may change the gradient by up to a quarter, or by 0.04 × 10²¹ V/m² where it is small."]}, "run_times": {"this_property": ["Our DFT code, r²SCAN single point with electric field gradients (9 atoms, 3,060 k-points): 95 s on 16 vCPUs (Intel Xeon).", "Our DFT code, r²SCAN single point with electric field gradients on a coarser k-mesh as a check (9 atoms, 1,456 k-points): 44 s on 16 vCPUs (Intel Xeon).", "Our DFT code, r²SCAN single point (9 atoms, 600 k-points): 28 s on 16 vCPUs (AMD EPYC).", "Together these used 45 vCPU-minutes."]}}